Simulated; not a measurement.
{"formula": "Ce2CuIn8", "space_group": "P4/mmm", "property": "altermagnetism and spin splitting", "method": {"name": "r²SCAN", "program": "dft", "known_error": "Its classing of a given order agreed with a second analysis for all 137 antiferromagnets in our tests, so it is as sure as the calculated order and structure."}, "notes": ["The remaining notes are on the crystal's structure and ground state.", "r²SCAN leaves the 4f electron of trivalent Ce at the Fermi level, which can make an insulator a metal. A partly filled 4f shell has several states in r²SCAN, and a calculation can end in one that is up to 0.1 eV per atom above the lowest.", "r²SCAN can give a metal moments that are too large, or that the real one lacks, and can choose the wrong order."], "values": {"is_altermagnet": false, "largest_spin_moment_within_a_sphere_μB": 0.97}, "structure": {"cell": {"a": 4.73, "c": 12.162}, "sites": [["Ce", "2g", 0, 0, 0.3082], ["Cu", "1a", 0, 0, 0], ["In", "2e", 0, 0.5, 0.5], ["In", "2h", 0.5, 0.5, 0.3055], ["In", "4i", 0, 0.5, 0.1218]], "relaxed_in": "r²SCAN", "starting_structure": "a calculated one from the Open Quantum Materials Database"}, "ground_state": {"method": "r²SCAN", "program": "dft", "energy_above_hull_meV_per_atom": 2, "magnetic_order": "antiferromagnetic"}, "notes_on_the_results": {"notes": ["In the calculated order, spins are opposed in all of the Ce–Ce pairs at 4.66 Å and in all at 4.73 Å. The real crystal's pattern can be another.", "It isn't an altermagnet, since a translation takes one spin's atoms to the other's, which makes the two spins' bands the same at every k-point. None of the orders that were searched is one.", "The remaining notes are on the crystal's structure and ground state.", "One compound that might be among its lowest competing phases, Ce₅Cu₂In₁₉ (structure by analogy, space group P4/mmm, with 26 atoms in its primitive cell), went uncalculated, so the energy above the hull may be too low."]}}